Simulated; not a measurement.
{"formula": "YAgZn", "space_group": "P6_3/mmc", "property": "relaxed structure and formation energy", "method": {"name": "r²SCAN", "program": "dft", "known_error": "On alloys and other crystals with few anions or none in our tests, it missed measured formation enthalpies by 0.05 eV per atom and volumes by 1.5% on average. Its competing phases and elements may have used any of our builds. Put on one zero, their energies agreed within 0.13 meV per atom in nine of ten, but about one magnetic run in fifty ended in another state."}, "notes": ["A learned potential took the relaxation's first steps, and DFT finished it. No distortion of lower symmetry was looked for, except any that an order of spins or orbitals brings, so the crystal may be unstable against one.", "The hull is built from a list of measured and predicted phases of these elements, in the same method. Most of those were relaxed by a learned potential and then loosely by DFT, which in a few left the potential's cell as it was.", "In our tests the cohesive energies of 22 transition metals missed by 0.4 eV per atom on average, and a compound carries its elements' errors in proportion.", "The states at the Fermi level are averaged over about 0.1 eV.", "The formation energy is relative to hcp Y (ferromagnetic in r²SCAN, unlike the real metal; the moments lower that metal by about 40 meV per Y atom), fcc Ag and hcp Zn."], "values": {"formation_energy_eV_per_atom": -0.346, "energy_above_hull_meV_per_atom": 38, "cohesive_energy_eV_per_atom": 3.17, "band_gap_eV": 0.0, "states_at_fermi_level_per_eV_per_atom": 0.76, "unenhanced_sommerfeld_coefficient_mJ_per_K2_per_mol_of_atoms": 1.8, "density_g_per_cm3": 6.91, "volume_Å3_per_atom": 20.99, "magnetic_order": "none", "dimensions_of_bonding": 3, "is_polar": false, "nearest_neighbours_Å": {"Ag–Zn": 2.63, "Y–Ag": 3.16}, "neighbours": {"Y": "6 Ag at 3.16 Å, 6 Zn at 3.16 Å and 2 Y at 3.49 Å", "Ag": "3 Zn at 2.63 Å and 6 Y at 3.16 Å", "Zn": "3 Ag at 2.63 Å and 6 Y at 3.16 Å"}, "lowest_mixture_of_other_formulas": [{"formula": "YAg2", "space_group": "I4/mmm", "share_of_atoms": 0.5, "formation_energy_eV_per_atom": -0.315, "structure_is_from": "the Materials Project"}, {"formula": "YZn2", "space_group": "Imma", "share_of_atoms": 0.5, "formation_energy_eV_per_atom": -0.453, "structure_is_by_analogy": true}], "energy_above_that_mixture_meV_per_atom": 38}, "structure": {"cell": {"a": 4.562, "c": 6.989}, "sites": [["Y", "2a", 0, 0, 0], ["Ag", "2c", "1/3", "2/3", 0.25], ["Zn", "2d", "1/3", "2/3", 0.75]], "relaxed_in": "r²SCAN", "before_relaxation": {"source": "a calculated one, made by putting other elements into a structure from the Materials Project or the Crystallography Open Database and relaxing it with the learned potential PET-OMat", "space_group": "P6_3/mmc", "cell": {"a": 4.629, "c": 6.87}, "sites": [["Y", "2a", 0, 0, 0], ["Ag", "2c", "1/3", "2/3", 0.25], ["Zn", "2d", "1/3", "2/3", 0.75]]}}, "notes_on_the_results": {"notes": ["Another structure of this formula, one built by analogy with a form of YMgAg, in space group P-62m, lies 19 meV per atom above the crystal.", "No lower state came from starting with parallel or opposed spins."]}, "run_times": {"relaxation_and_ground_state": ["The learned potential PET-MAD, first guess at the structure, which DFT may not use (6 atoms): 11 s on 4 vCPUs (Intel Xeon).", "r²SCAN single point, 17 runs: from 5 s (6 atoms, 100 k-points, spin-polarised) to 87 s (12 atoms, 256 k-points, spin-polarised, light settings) on 4 vCPUs, summing to 5.1 min.", "r²SCAN single point (12 atoms, 256 k-points, spin-polarised, light settings): 16 s on 16 vCPUs (AMD EPYC).", "r²SCAN relaxation (6 atoms, 384 k-points, 6 steps): 10 s on 4 vCPUs (Intel Xeon 6975P-C).", "r²SCAN single point with band energies (6 atoms, 486 k-points, bands at 174 k-points): 7 s on 4 vCPUs (AMD EPYC 9R45).", "Together these used 27 vCPU-minutes."]}}